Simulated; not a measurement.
{"formula": "Cs4U3Si4O17", "space_group": "Cm", "property": "band gap", "method": {"name": "HSE06, without phonons or spin–orbit coupling", "program": "dft", "known_error": "We have no test on such magnets, and in our tests on four magnetic dioxides of actinides HSE06 missed the measured gap by 0.3 eV on average."}, "notes": ["The least direct gap is taken within one spin.", "Spin–orbit coupling, which is left out, splits a partly filled f shell, and may change this gap markedly.", "Coordinates of k are in the reciprocal axes of the conventional cell.", "The remaining notes are on the crystal's structure and ground state.", "The ground state's moments on uranium are the spins alone, without the orbital moments that spin–orbit coupling brings. The real moments on uranium, and their order, may be quite different, or they may vanish.", "r²SCAN+U can choose the wrong magnetic order, or give one to a crystal that really has none.", "With a U, an order of the f orbitals can distort a crystal far more than it really does."], "caution": "The crystal's structure or ground state is in some doubt; see the notes after the results.", "structure": {"cell": {"a": 11.616, "b": 7.567, "c": 11.966, "beta": 107.44}, "sites": [["Cs", "2a", 0, 0, 0], ["Cs", "2a", 0.0304, 0, 0.5941], ["Cs", "2a", 0.3283, 0, 0.4366], ["Cs", "2a", 0.3634, 0, 0.0348], ["U", "2a", 0.6297, 0, 0.8283], ["U", "2a", 0.6808, 0, 0.5176], ["U", "2a", 0.7306, 0, 0.204], ["Si", "4b", 0.019, 0.2068, 0.2846], ["Si", "4b", 0.3406, 0.2058, 0.7505], ["O", "2a", 0.0639, 0, 0.3053], ["O", "2a", 0.2934, 0, 0.7332], ["O", "2a", 0.587, 0, 0.6443], ["O", "2a", 0.6737, 0, 0.003], ["O", "2a", 0.7751, 0, 0.4028], ["O", "4b", 0.0564, 0.2982, 0.4136], ["O", "4b", 0.0893, 0.2963, 0.2003], ["O", "4b", 0.2721, 0.2998, 0.8352], ["O", "4b", 0.3034, 0.2957, 0.6217], ["O", "4b", 0.3742, 0.2915, 0.2213], ["O", "4b", 0.4858, 0.2043, 0.813]], "relaxed_in": "r²SCAN+U (U = 1 eV on uranium)", "starting_structure": "a measured one from the Crystallography Open Database"}, "values": {"band_gap_eV": 2.4, "gap_type": "indirect, but nearly direct", "valence_top_at": "zone-boundary point k = (0, 0, 0.5)", "conduction_bottom_at": "zone-boundary point k = (1, 0, 0)", "least_direct_gap_eV": 2.42, "least_direct_gap_at": "zone-boundary point k = (1, 0, 0)", "band_gap_with_spin_orbit_eV": null, "sizes_of_the_largest_moments_within_atomic_spheres_μB": {"U": 1.67}}, "ground_state": {"method": "r²SCAN+U", "program": "dft", "energy_above_hull_meV_per_atom": 0, "band_gap_eV": 1.21, "band_gap_with_spin_orbit_eV": 0.91, "magnetic_order": "ferromagnetic", "kind_of_order_is_decided_in_this_method": false}, "notes_on_the_results": {"notes": ["Both edges belong to the majority spin.", "HSE06 with spin–orbit coupling isn't set up here for magnets. The change that the coupling makes in r²SCAN+U would leave a gap of 2.10 eV, but what it does to this partly filled shell there needn't hold in HSE06.", "The remaining notes are on the crystal's structure and ground state.", "The crystal's relaxation began in space group C2/m with 28 atoms in the primitive cell, and didn't keep that symmetry.", "The magnetic order is undecided, since an order that lay near or below parallel spins in rougher runs has no final run on this structure."]}, "run_times": {"this_property": ["HSE06 single point with band energies (28 atoms, 18 k-points, bands at 4 k-points, spin-polarised): 15 min on 16 vCPUs (AMD EPYC).", "HSE06 single point with band energies (28 atoms, 18 k-points, bands at 4 k-points, spin-polarised): 9.9 min on 32 vCPUs (AMD EPYC).", "PBEsol+U single point, 2 runs (28 atoms, 9 k-points, spin-polarised): 52 s to 2.8 min each on 4 vCPUs (AMD EPYC).", "PBEsol+U search for the lowest filling of the orbitals (28 atoms, 9 k-points, spin-polarised, light settings): 7.5 min on 4 vCPUs (AMD EPYC).", "Together these used 9.9 vCPU-hours."]}}